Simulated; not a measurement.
{"formula": "RbNbO3", "space_group": "P4mm", "property": "lattice thermal conductivity", "of": {"temperature_K": 600}, "method": {"name": "the phonons' Boltzmann equation by relaxation times, with three-phonon and isotope scattering, and wave-like tunnelling between branches, on forces from r²SCAN", "program": "The DFT code and phono3py 4.13, with our own scripts for the force constants", "known_error": "In our tests near 300 K, some in PBEsol, crystals that were too anharmonic for this method or had imaginary modes came out at 0.3 to 4 times the measured value."}, "notes": ["An element's sites are numbered in the order in which the structure lists them.", "Wavevectors q are in the reciprocal axes of the conventional cell.", "The remaining notes are on the crystal's structure and ground state.", "The measured crystal that matches it was made under high pressure, and may be only metastable at normal pressure.", "A real form can lie above another if it is made at high pressure or temperature. DFT can also misrank two forms, as r²SCAN puts rutile above anatase, and hcp Co above bcc.", "The gap in r²SCAN is typically 20 to 30% too narrow, by our tests."], "caution": "Some of these results are doubtful; see the notes after them.", "structure": {"cell": {"a": 3.837, "c": 5.506}, "sites": [["Rb", "1a", 0, 0, 0], ["Nb", "1b", 0.5, 0.5, 0.5083], ["O", "1b", 0.5, 0.5, 0.1854], ["O", "2c", 0.5, 0, 0.5974]], "relaxed_in": "r²SCAN", "starting_structure": "a measured one from the Crystallography Open Database"}, "values": {"conductivity_W_per_m_K": null}, "ground_state": {"method": "r²SCAN", "program": "dft", "energy_above_hull_meV_per_atom": 19, "magnetic_order": "none"}, "notes_on_the_results": {"notes": ["The conductivity isn't settled, since the fitted force constants give imaginary phonons, among them one of 17i cm⁻¹ at q = (1/12, 0, 1/6) (in the Brillouin zone of P4mm), with 40% of its kinetic energy on Nb, 38% on Rb and 22% on O (15% on O2), so the crystal may be unstable at 0 K in this method, though the error from the fit or the k-points can be as large in a soft mode.", "With the imaginary modes simply left out, phono3py gives 3.1 W/(m K) at 600 K, as a mean over directions, with principal values from 1.8 to 3.8. That is by relaxation times and tunnelling, and without four-phonon scattering. It may be far off, and counts as no value. In our test in DFT, five real crystals with modes of up to 110i cm⁻¹ came out at 0.3 to 1.9 times their measured conductivities.", "A separate calculation of its harmonic spectrum, by frozen waves, found no imaginary mode at its own wavevectors.", "The remaining notes are on the crystal's structure and ground state.", "The crystal's relaxation moved far from the starting structure.", "Its volume ends 17% larger and its cell's c ends 28% longer than in the measured structure from which it began, which is beyond the usual error.", "The crystal lies 19 meV per atom above another structure of this formula, a measured one (COD 1530739) in space group P-1."]}, "run_times": {"this_property": ["Drawing of randomly displaced supercells: 1 s on 4 vCPUs (AMD EPYC).", "r²SCAN single point, 142 runs: from 6 s (20 atoms, 8 k-points) to 28 s (30 atoms, 18 k-points) on 4 vCPUs (Intel Xeon), summing to 33 min.", "r²SCAN DFPT permittivity and Born charges with their ground state (5 atoms, 100 k-points, further k-points of its own for the field's response): 26 s on 4 vCPUs (Intel Xeon).", "phono3py, harmonic phonons, after a fit of force constants to given forces (5 atoms, 2,475 q-points): 11 s on 16 vCPUs (AMD EPYC).", "phono3py, phonon Boltzmann transport by relaxation times with three-phonon scattering, after a fit of force constants to given forces (5 atoms, 2,475 q-points): 99 s on 16 vCPUs (AMD EPYC).", "Together these used 2.7 vCPU-hours."]}}